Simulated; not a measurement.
{"formula": "InCrSe2", "space_group": "R-3m", "property": "magnetic ground state among collinear orders", "method": {"name": "r²SCAN", "program": "dft", "known_error": "On metals of V to Ni other than oxides and halides in our tests, it told rightly whether a magnet has a net moment or is an antiferromagnet in 82 of 96, made strong magnets' net moments 14% too large on average, and gave moments to 13 of 22 that have no magnetic order. Its competing phases and elements may have used any of our builds. Put on one zero, their energies agreed within 0.13 meV per atom in nine of ten, but about one magnetic run in fifty ended in another state."}, "notes": ["The moments are spins alone, and a site's is that within a sphere whose radius is about 0.4 of its atom's shortest bond.", "Plain r²SCAN's moments in the antiferromagnetic metals that we tested were about right where the measured ones are large, but 1 to 2 μB too high where those are about 2 μB or less. Plain r²SCAN also gives moments, small or large, to many metals that have no magnetic order.", "Without a U, r²SCAN can turn an insulating sulfide or selenide with moments into a metal, as r²SCAN did GaV₄S₈ in our tests, though most such metals had no gap in HSE06 either."], "caution": "Some of these results are doubtful; see the notes after them.", "values": {"magnetic_order": "antiferromagnetic", "kind_of_order_is_decided_in_this_method": false, "net_moment_μB_per_formula_unit": 0.0, "site_moments_μB": {"Cr": [2.74, -2.74], "Se": [0.07, -0.07, 0.03, -0.03]}, "list_of_orders": [{"order": "parallel spins", "energy_meV_per_magnetic_atom": 0}, {"order": "spins opposed in none of the Cr–Cr pairs at 3.54 Å, none at 6.14 Å and all at 9.07 Å", "energy_meV_per_magnetic_atom": 4.5}, {"order": "the ground state's order (spins opposed in 1/3 of the Cr–Cr pairs at 3.54 Å, 2/3 at 6.14 Å and 1/6 at 9.07 Å)", "energy_meV_per_magnetic_atom": 14.5}, {"order": "spins opposed in 2/3 of the Cr–Cr pairs at 3.54 Å, 1/3 at 6.14 Å and 1/3 at 9.07 Å", "energy_meV_per_magnetic_atom": 17.7}]}, "structure": {"cell": {"a": 3.517, "c": 26.532}, "sites": [["In", "3a", 0, 0, 0], ["Cr", "3b", 0, 0, 0.5], ["Se", "6c", 0, 0, 0.112]], "relaxed_in": "r²SCAN", "starting_structure": "a calculated one from the Alexandria database"}, "ground_state": {"method": "r²SCAN", "program": "dft", "energy_above_hull_meV_per_atom": 126}, "notes_on_the_results": {"notes": ["By their coarse meshes of k-points, the list's energies can be several meV off.", "The magnetic order is undecided, since the lowest states are too close to rank with confidence. One of them has a net moment of 2.7 μB per formula unit, and the values are for another. Spins are opposed in 1/3 of the Cr–Cr pairs at 3.52 Å. The spins form (101) layers 3.0 Å apart, two up and two down.", "This is the lowest state found from seven collinear starts. The list's distances and energies, per Cr, are from rougher runs with fewer k-points, on the structure relaxed from parallel spins. With the two compared states relaxed and with the full k-points, this state lies 2.9 meV per Cr below parallel spins. The list leaves out further states, from +27 up.", "In its magnetic order, a distortion strains the crystal by up to 1.3% and shifts atoms by up to 0.06 Å, which is averaged out in the structure that is given. Before that averaging, Cr has 6 Se at 2.48 to 2.51 Å."]}}